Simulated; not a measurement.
{"formula": "Li2AgAsSe4", "space_group": "I-4", "property": "refractive index and optical absorption", "method": {"name": "r²SCAN+rVV10 by independent particles, moved to HSE06's gap, without excitons, local fields, phonons or spin–orbit coupling", "program": "dft", "known_error": "In our tests on 54 crystals with direct gaps over 1.2 eV, it missed the refractive index measured below the gap by 3% on average, while Abbe numbers were about a quarter too high, and absorption near the edge was often only half the measured."}, "notes": ["Local fields, which are strong in a molecule or a molecular ion, would lower the index most along its bonds, and can halve the birefringence.", "The onsets share the error of HSE06's gap. In our tests on 80 compounds of Cu or Ag, HSE06 missed the measured gap by 0.35 eV on average, and was usually too narrow.", "Coordinates of k are in the reciprocal axes of the conventional cell.", "The remaining notes are on the crystal's structure and ground state.", "r²SCAN+rVV10 puts Cu's and Ag's filled d levels too high, so such a compound's gap is typically 0.6 to 1.1 eV too narrow, and can close."], "caution": "Some of these results are doubtful; see the notes after them.", "values": {"refractive_index_at_long_wavelengths": 2.53, "electronic_permittivity": 6.39, "refractive_index_at_589_nm": 3.19, "refractive_index_at_589_nm_by_polarisation": {"across c": 3.07, "along c": 3.41}, "birefringence_at_long_wavelengths": 0.127, "birefringence_at_589_nm": 0.337, "abbe_number": null, "onset_of_direct_absorption_at_1_per_μm_eV": 2.0, "onset_above_band_gap_eV": 0.14, "onset_of_direct_absorption_at_10_per_μm_eV": 2.27, "direct_absorption_at_589_nm_per_μm": 3.9, "efficiency_of_an_ideal_solar_cell_0.5_μm_thick_by_direct_absorption_percent": 21.1}, "structure": {"cell": {"a": 5.911, "c": 11.142}, "sites": [["Li", "2a", 0, 0, 0], ["Li", "2c", 0, 0.5, 0.25], ["Ag", "2b", 0, 0, 0.5], ["As", "2d", 0, 0.5, 0.75], ["Se", "8g", 0.2209, 0.2627, 0.8705]], "relaxed_in": "r²SCAN+rVV10", "starting_structure": "a calculated one from the Alexandria database"}, "ground_state": {"method": "r²SCAN+rVV10", "program": "dft", "energy_above_hull_meV_per_atom": 53, "magnetic_order": "none"}, "notes_on_the_results": {"notes": ["Every transition is moved up by 0.70 eV, which makes the least direct gap 1.95 eV, as in HSE06. The band gap in HSE06 is 1.87 eV, and without phonons nothing is absorbed between the two.", "The transition across r²SCAN+rVV10's least direct gap, at the zone-boundary point k = (0.5, 0.5, 0), is weak: its Kane energy 2|p|²/m is 0.23 eV, as a mean over polarisations (0.20 across c and 0.29 along c). That is summed over the 2 transitions within about 0.03 eV of the lowest. The first transition at that point whose mean Kane energy is 1 eV or more lies 1.31 eV higher.", "The polarisations' onsets lie close together: their spread, from where one reaches 1 per μm to where all do, is 0.03 eV.", "Up to 9 eV, the mean ε₂, smoothed by 0.1 eV, has peaks of 6.5 at 2.5 eV, 9.1 at 4.7 eV and 8.2 at 7.0 eV.", "Light of 589 nm lies above the direct gap, so the index there is the real part of a complex one, which we haven't tested and which can change fast with the wavelength. The mean index doesn't rise from 656 nm to 486, where it is 2.91 and 2.66, so it has no Abbe number.", "Sunlight (AM1.5G) offers 17.8 mA/cm² above the band gap of 1.87 eV, of which a film 500 nm thick on a mirror, with no reflection at its front, absorbs 14.7 by direct transitions. With only the radiative loss of a perfect absorber with that gap, a film's efficiency would be 21.1%.", "Spin–orbit coupling, which is left out, narrows the band gap by 0.08 eV, and may move the onsets by as much."]}, "run_times": {"this_property": ["HSE06 single point with band energies (8 atoms, 75 k-points, bands at 5 k-points): 37 s on 16 vCPUs (Intel Xeon).", "r²SCAN+rVV10 single point with independent-particle optics (8 atoms, 5×5×5 k-mesh, 89 bands, k·p interpolation between the k-points): 43 s on 4 vCPUs (Intel Xeon).", "r²SCAN+rVV10 single point with independent-particle optics (8 atoms, 5×5×5 k-mesh, 1 k-point for the optics, 13 empty bands): 38 s on 4 vCPUs (Intel Xeon).", "Together these used 15 vCPU-minutes."]}}